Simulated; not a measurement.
{"formula": "CaHCl", "space_group": "P4/nmm", "property": "Bader charges", "method": {"name": "r²SCAN, with Bader's analysis of the density", "program": "our DFT code", "known_error": "In our tests on over 100 crystals, our DFT code's and VASP's mean charges of an element differed by 0.01 e in the median, and by about 0.3 e at most, in perchlorates, where our DFT code's match a calculation with all the electrons."}, "notes": ["A Bader charge is not an oxidation state: in a salt it's usually smaller, and in an alloy it also counts how the atoms share the space.", "Our own script averages the atoms' charges, and gives any maximum of the density on a bond between two like atoms of a non-metal or metalloid to those atoms.", "The remaining notes are on the crystal's structure and ground state.", "The gap in r²SCAN is typically 20 to 30% too narrow, by our tests."], "structure": {"origin_choice": 2, "cell": {"a": 3.806, "c": 6.914}, "sites": [["Ca", "2c", 0.25, 0.25, 0.1914], ["H", "2a", 0.75, 0.25, 0], ["Cl", "2c", 0.25, 0.25, 0.6532]], "relaxed_in": "r²SCAN", "starting_structure": "a calculated one from the Materials Project"}, "values": {"mean_charges_e": {"Ca": 1.55, "H": -0.72, "Cl": -0.83}, "mean_basin_volumes_Å3": {"Ca": 13.0, "H": 10.2, "Cl": 26.9}}, "ground_state": {"method": "r²SCAN", "program": "our DFT code", "energy_above_hull_meV_per_atom": 0, "magnetic_order": "none"}, "run_times": {"this_property": ["Our DFT code, r²SCAN single point with Bader charges (6 atoms, 384 k-points): 4 s on 4 vCPUs (AMD EPYC)."]}}